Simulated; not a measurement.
{"formula": "TiNi3", "space_group": "P6_3/mmc", "property": "the elastic constants, and the bulk, shear and Young's moduli", "method": {"name": "small strains, starting from the crystal as relaxed in r²SCAN+D3", "program": "our DFT code", "run_in": "r²SCAN+D3", "as_run": ["Our DFT code strained the relaxed crystal, in r²SCAN+D3."], "in_general": "The cell is strained slightly along each independent direction, its atoms are relaxed, and the elastic constants are read from the stresses, in the ground state's own method and magnetic order. The moduli are Hill's means for a dense polycrystal at 0 K. They say how a perfect crystal gives at first, and nothing of when it yields or breaks. Our DFT code, VASP or ABINIT gives the forces and stresses, and our own scripts fit the constants to them. Outside our DFT code they also relax the atoms, and they correct VASP's stress for its cutoff."}, "notes": ["Our DFT code strained the relaxed crystal, in r²SCAN+D3."], "values": {"bulk_modulus_in_GPa": 223, "shear_modulus_in_GPa": 113, "Young's_modulus_in_GPa": 291}, "structure": {"cell": {"a": 5.024, "c": 8.191}, "sites": [["Ti", "2a", 0, 0, 0], ["Ti", "2c", "1/3", "2/3", 0.25], ["Ni", "6g", 0.5, 0, 0], ["Ni", "6h", 0.8279, 0.6558, 0.25]], "relaxed_in": "r²SCAN+D3", "starting_structure": "a measured one from the Crystallography Open Database"}, "notes_on_the_results": {"notes": ["Elastic constants in GPa (atoms relaxed under strains of about 2%, x along a and y in the plane of a and b): C₁₁ = 387, C₁₂ = 154, C₁₃ = 127, C₃₃ = 420, C₄₄ = 97.1.", "A polycrystal, by Hill's mean: bulk modulus 223 GPa, shear modulus 113 GPa, Young's modulus 291 GPa, Poisson's ratio 0.28."]}, "run_times": {"this_calculation": ["Our DFT code, r²SCAN+D3 relaxation in a fixed cell for the elastic constants, 4 runs (16 atoms, 1,764 k-points): from 55 s (3 steps) to 9.2 min (5 steps) on 16 vCPUs, summing to 19 min."]}}